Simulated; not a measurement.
{"formula": "Pd7SnP2Te2", "space_group": "I4/mmm", "property": "relaxed structure and formation energy", "method": {"name": "r²SCAN", "program": "dft", "known_error": "On compounds other than oxides and halides in our tests, it missed measured formation enthalpies by 0.06 eV per atom and volumes by 1.6% on average. Its competing phases and elements may have used any of our builds. Put on one zero, their energies agreed within 0.13 meV per atom in nine of ten, but about one magnetic run in fifty ended in another state."}, "notes": ["A learned potential took the relaxation's first steps, and DFT finished it. No distortion of lower symmetry was looked for, except any that an order of spins or orbitals brings, so the crystal may be unstable against one.", "The values with spin–orbit coupling rest on a further run, with no atom moved. All the others leave it out.", "The hull is built from a list of measured and predicted phases of these elements, in the same method. Most of those were relaxed by a learned potential and then loosely by DFT, which in a few left the potential's cell as it was.", "In our tests the cohesive energies of 22 transition metals missed by 0.4 eV per atom on average, and a compound carries its elements' errors in proportion.", "The states at the Fermi level are averaged over about 0.1 eV.", "A label such as Pd1 counts that element's sites, in the structure's order.", "Our list of phases has no other structure of this formula, so none was compared."], "values": {"formation_energy_eV_per_atom": -0.451, "energy_above_hull_meV_per_atom": 38, "cohesive_energy_eV_per_atom": 4.06, "band_gap_eV": 0.0, "states_at_fermi_level_per_eV_per_atom": 0.32, "unenhanced_sommerfeld_coefficient_mJ_per_K2_per_mol_of_atoms": 0.75, "density_g_per_cm3": 8.8, "volume_Å3_per_atom": 18.56, "magnetic_order": "none", "formation_energy_with_spin_orbit_eV_per_atom": -0.445, "band_gap_with_spin_orbit_eV": 0.0, "states_at_fermi_level_with_spin_orbit_per_eV_per_atom": 0.33, "dimensions_of_bonding": 3, "is_polar": false, "nearest_neighbours_Å": {"Pd–P": 2.3, "Pd–Te": 2.72, "Pd–Sn": 2.79}, "neighbours": {"Pd1": "4 Sn at 2.79 Å and 8 Pd at 2.89 Å [cuboctahedron]", "Pd2": "1 P at 2.30 Å and 5 Te (1 at 2.72 and 4 at 2.80 Å) [PdPTe₅ octahedron, angles 85 to 95°]", "Pd3": "2 P at 2.35 Å (114° apart), 6 Pd (4 at 2.79 and 2 at 2.89 Å) and 2 Sn at 2.89 Å", "Sn": "12 Pd (4 at 2.79 and 8 at 2.89 Å) [cuboctahedron]", "P": "5 Pd (1 at 2.30 and 4 at 2.35 Å)", "Te": "5 Pd (1 at 2.72 and 4 at 2.80 Å) [TePd₅ square pyramid]"}, "shortest_distances_of_other_pairs_Å": {"Sn–Sn": 3.94}, "lowest_mixture_of_other_formulas": [{"formula": "Pd5SnP", "space_group": "P4/mmm", "share_of_atoms": 0.583, "formation_energy_eV_per_atom": -0.552, "structure_is_from": "the Materials Project"}, {"formula": "PdTe2", "space_group": "P-3m1", "share_of_atoms": 0.25, "formation_energy_eV_per_atom": -0.334, "structure_is_from": "the Materials Project"}, {"formula": "PdP2", "space_group": "C2/c", "share_of_atoms": 0.1, "formation_energy_eV_per_atom": -0.497, "structure_is_from": "the Materials Project"}, {"formula": "Pd3P", "space_group": "Pnma", "share_of_atoms": 0.067, "formation_energy_eV_per_atom": -0.509, "structure_is_from": "the Materials Project"}], "energy_above_that_mixture_meV_per_atom": 38}, "structure": {"cell": {"a": 3.94, "c": 28.702}, "sites": [["Pd", "2a", 0, 0, 0], ["Pd", "4e", 0, 0, 0.198], ["Pd", "8g", 0, 0.5, 0.0735], ["Sn", "2b", 0, 0, 0.5], ["P", "4e", 0, 0, 0.118], ["Te", "4e", 0, 0, 0.2926]], "relaxed_in": "r²SCAN", "before_relaxation": {"source": "a calculated one from the Alexandria database", "space_group": "I4/mmm", "cell": {"a": 3.967, "c": 28.978}, "sites": [["Pd", "2a", 0, 0, 0], ["Pd", "4e", 0, 0, 0.1979], ["Pd", "8g", 0, 0.5, 0.0737], ["Sn", "2b", 0, 0, 0.5], ["P", "4e", 0, 0, 0.1182], ["Te", "4e", 0, 0, 0.2916]]}}, "notes_on_the_results": {"notes": ["Through its 1 P and 5 Te, Pd2 shares edges with 8 Pd, and corners with 8 Pd (Pd–P/Te–Pd 123 to 169°). Through its 2 P, Pd3 shares corners with 8 Pd (Pd–P–Pd 73 to 123°). That count leaves out Sn.", "The formation energy is relative to fcc Pd (ferromagnetic in r²SCAN, unlike the real metal; the moments lower that metal by about 10 meV per Pd atom), grey Sn, black P (measured enthalpies usually start from red P or else from white P, which lies higher) and trigonal Te.", "No lower state came from starting with parallel spins. The first, coarse run had moments, which died in the relaxation."]}, "run_times": {"relaxation_and_ground_state": ["The learned potential PET-MAD, first guess at the structure, which DFT may not use (12 atoms): 18 s on 4 vCPUs (AMD EPYC).", "r²SCAN single point, 5 runs (12 atoms): from 14 s (49 k-points, spin-polarised) to 27 s (400 k-points) on 4 vCPUs (AMD EPYC), summing to 1.7 min.", "r²SCAN relaxation, 2 runs (12 atoms, 200 k-points, spin-polarised, 5 steps): 18 s each on 16 vCPUs (AMD EPYC).", "r²SCAN single point with band energies (12 atoms, 200 k-points, bands at 119 k-points): 12 s on 16 vCPUs (AMD EPYC).", "r²SCAN single point with density of states (12 atoms, 81 k-points, 648-point k-mesh for the density of states): 27 s on 4 vCPUs (AMD EPYC).", "r²SCAN+SOC single point with density of states (12 atoms, 81 k-points, 648-point k-mesh for the density of states): 28 s on 16 vCPUs (AMD EPYC).", "Together these used 30 vCPU-minutes."]}}